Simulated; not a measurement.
{"formula": "ScCoGe", "space_group": "P-62m", "property": "magnetic ground state among collinear orders", "method": {"name": "r²SCAN", "program": "dft", "known_error": "On metals of V to Ni other than oxides and halides in our tests, it told rightly whether a magnet has a net moment or is an antiferromagnet in 82 of 96, made strong magnets' net moments 14% too large on average, and gave moments to 13 of 22 that have no magnetic order. Its competing phases and elements may have used any of our builds. Put on one zero, their energies agreed within 0.13 meV per atom in nine of ten, but about one magnetic run in fifty ended in another state."}, "notes": ["The moments are spins alone, and a site's is that within a sphere whose radius is about 0.4 of its atom's shortest bond.", "The polarisation is averaged over about 0.1 eV.", "Moments that are too large can reverse the polarisation's sign, as they do in iron.", "r²SCAN puts the magnetic metals Cr, Fe and Co too low in energy beside many of their compounds, so one that has been made can seem unstable, most of all where that element is among its competing phases.", "In our tests r²SCAN made most magnetic metals' net moments too large, a few by over half. A weak moment can be several times too large, and even a large one may not be real."], "caution": "Some of these results are doubtful; see the notes after them.", "values": {"magnetic_order": "ferrimagnetic", "kind_of_order_is_decided_in_this_method": false, "net_moment_μB_per_formula_unit": 0.38, "magnetisation_T": 0.094, "site_moments_μB": {"Sc": -0.03, "Co": [1.44, -1.51]}, "spin_polarisation_at_fermi_level_percent": 1, "list_of_orders": [{"order": "the ground state's order (spins opposed in 2/3 of the Co–Co pairs at 2.78 Å, none at 3.70 Å and 2/3 at 4.43 Å)", "energy_meV_per_magnetic_atom": -72}, {"order": "spins opposed in 2/3 of the Co–Co pairs at 2.78 Å, none at 3.70 Å and 1/3 at 4.43 Å", "energy_meV_per_magnetic_atom": -69}, {"order": "spins opposed in 2/3 of the Co–Co pairs at 2.78 Å, all at 3.70 Å and 2/3 at 4.43 Å", "energy_meV_per_magnetic_atom": -5.4}, {"order": "spins opposed in none of the Co–Co pairs at 2.78 Å, none at 3.70 Å and 2/3 at 4.43 Å", "energy_meV_per_magnetic_atom": -3.1}, {"order": "parallel spins", "energy_meV_per_magnetic_atom": 0}]}, "structure": {"cell": {"a": 6.617, "c": 3.705}, "sites": [["Sc", "3f", 0.4149, 0, 0], ["Co", "3g", 0.7573, 0, 0.5], ["Ge", "1a", 0, 0, 0], ["Ge", "2d", "1/3", "2/3", 0.5]], "relaxed_in": "r²SCAN", "starting_structure": "a calculated one from the Open Quantum Materials Database"}, "ground_state": {"method": "r²SCAN", "program": "dft", "energy_above_hull_meV_per_atom": 21}, "notes_on_the_results": {"notes": ["By their coarse meshes of k-points, the list's energies can be several meV off.", "The crystal lies 21 meV per atom above another structure of this formula, one from the Materials Project in space group Pnma.", "The magnetic order is undecided, since the lowest states are too close to rank with confidence. One of them has opposed spins and no net moment, and the values are for another. Spins are opposed in 2/3 of the Co–Co pairs at 2.78 Å and in none at 3.70 Å.", "This is the lowest state found from 15 collinear starts. The list's distances and energies, per Co, are from rougher runs with fewer k-points, on one structure close to the final one. With the two compared states relaxed and with the full k-points, this state lies 35 meV per Co below parallel spins. The list leaves out further states, from +29 up.", "By our own fit to the orders' energies, the Co–Co pairs at 2.78 Å favour opposed spins, yet this order has 1/3 of them parallel. So a non-collinear order, which this search leaves out, is likely to be lower.", "In its magnetic order, a distortion shifts atoms by up to 0.01 Å, which is averaged out in the structure that is given."]}}